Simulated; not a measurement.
{"series": "Responses to fields and strains: AlN with 4 Ca on cation sites and 4 Ti on cation sites, in a cell of 48 formula units, as a film", "what_changes": "the strain", "about": "These values are gathered from the members' own records, and the series may have further members that aren't given here. A pair of members is compared in the methods that have both. The methods disagree on it if two put it in opposite orders, each by more than any stated margin, and it's otherwise too close to tell if one is within that margin. Signs are counted likewise. A percentage is null where the mean size is within the margin. Agreement between methods doesn't show that they're right.", "quantities": [{"quantity": "the wurtzite phase's static permittivity along c", "methods_and_checks": ["DFT, for one domain at 0 K, from structures that the learned potential PET-MAD proposed. Each functional has its own relaxations. Against measurements, the static permittivity of stress-free cells in r²SCAN+rVV10 had errors of −35 to +15% (9 values) in AlN and its alloys."], "members": [{"member": "-3%", "r²SCAN+rVV10": 10.78, "r²SCAN": 10.85, "PBEsol": 11.57, "LDA": 11.29}, {"member": "-2%", "r²SCAN+rVV10": 10.92, "r²SCAN": 10.98, "PBEsol": 11.72, "LDA": 11.43}, {"member": "-1%", "r²SCAN+rVV10": 11.09, "r²SCAN": 11.16, "PBEsol": 11.92, "LDA": 11.62}, {"member": "0%", "r²SCAN+rVV10": 11.31, "r²SCAN": 11.37, "PBEsol": 12.18, "LDA": 11.88}, {"member": "1%", "r²SCAN+rVV10": 11.58, "r²SCAN": 11.62, "PBEsol": 12.5, "LDA": 12.2}, {"member": "2%", "r²SCAN+rVV10": 11.89, "r²SCAN": 11.92, "PBEsol": 12.9, "LDA": 12.61}, {"member": "3%", "r²SCAN+rVV10": 12.28, "r²SCAN": 12.28, "PBEsol": 13.41, "LDA": 13.14}], "agreement": {"margin": 0.05, "all methods": {"on_each_member's_sign": {"agree": 7, "disagree": 0}, "on_each_pair's_order": {"agree": 21, "disagree": 0}}, "r²SCAN against r²SCAN+rVV10": {"on_each_member's_sign": {"agree": 7, "disagree": 0}, "on_each_pair's_order": {"agree": 21, "disagree": 0}, "mean_difference": 0.0471, "mean_absolute_difference_as_percent_of_the_mean_size": 0.4, "mean_absolute_difference_in_changes_between_members_as_percent_of_their_mean_size": 4.5}, "PBEsol against r²SCAN+rVV10": {"on_each_member's_sign": {"agree": 7, "disagree": 0}, "on_each_pair's_order": {"agree": 21, "disagree": 0}, "mean_difference": 0.907, "mean_absolute_difference_as_percent_of_the_mean_size": 8.0, "mean_absolute_difference_in_changes_between_members_as_percent_of_their_mean_size": 22.1}, "LDA against r²SCAN+rVV10": {"on_each_member's_sign": {"agree": 7, "disagree": 0}, "on_each_pair's_order": {"agree": 21, "disagree": 0}, "mean_difference": 0.617, "mean_absolute_difference_as_percent_of_the_mean_size": 5.4, "mean_absolute_difference_in_changes_between_members_as_percent_of_their_mean_size": 22.5}}}, {"quantity": "the wurtzite phase's e33, in C/m²", "methods_and_checks": ["DFT, for one domain at 0 K, from structures that the learned potential PET-MAD proposed. Each functional has its own relaxations. Against measurements, the constants e of stress-free cells in r²SCAN+rVV10 had errors of −13 to +24% (14 values) in AlN and its alloys."], "members": [{"member": "-3%", "r²SCAN+rVV10": 1.04, "r²SCAN": 1.0, "PBEsol": 1.12, "LDA": 1.18}, {"member": "-2%", "r²SCAN+rVV10": 1.24, "r²SCAN": 1.2, "PBEsol": 1.33, "LDA": 1.4}, {"member": "-1%", "r²SCAN+rVV10": 1.45, "r²SCAN": 1.4, "PBEsol": 1.55, "LDA": 1.62}, {"member": "0%", "r²SCAN+rVV10": 1.67, "r²SCAN": 1.62, "PBEsol": 1.78, "LDA": 1.87}, {"member": "1%", "r²SCAN+rVV10": 1.91, "r²SCAN": 1.86, "PBEsol": 2.04, "LDA": 2.13}, {"member": "2%", "r²SCAN+rVV10": 2.18, "r²SCAN": 2.11, "PBEsol": 2.34, "LDA": 2.43}, {"member": "3%", "r²SCAN+rVV10": 2.47, "r²SCAN": 2.4, "PBEsol": 2.67, "LDA": 2.79}], "agreement": {"margin": 0.015, "all methods": {"on_each_member's_sign": {"agree": 7, "disagree": 0}, "on_each_pair's_order": {"agree": 21, "disagree": 0}}, "r²SCAN against r²SCAN+rVV10": {"on_each_member's_sign": {"agree": 7, "disagree": 0}, "on_each_pair's_order": {"agree": 21, "disagree": 0}, "mean_difference": -0.0529, "mean_absolute_difference_as_percent_of_the_mean_size": 3.1, "mean_absolute_difference_in_changes_between_members_as_percent_of_their_mean_size": 2.3}, "PBEsol against r²SCAN+rVV10": {"on_each_member's_sign": {"agree": 7, "disagree": 0}, "on_each_pair's_order": {"agree": 21, "disagree": 0}, "mean_difference": 0.124, "mean_absolute_difference_as_percent_of_the_mean_size": 7.3, "mean_absolute_difference_in_changes_between_members_as_percent_of_their_mean_size": 8.0}, "LDA against r²SCAN+rVV10": {"on_each_member's_sign": {"agree": 7, "disagree": 0}, "on_each_pair's_order": {"agree": 21, "disagree": 0}, "mean_difference": 0.209, "mean_absolute_difference_as_percent_of_the_mean_size": 12.2, "mean_absolute_difference_in_changes_between_members_as_percent_of_their_mean_size": 11.6}}}, {"quantity": "the wurtzite phase's d33 with its plane clamped, in pm/V", "methods_and_checks": ["DFT, for one domain at 0 K, from structures that the learned potential PET-MAD proposed. Each functional has its own relaxations. Against measurements, the constants d of stress-free cells in r²SCAN+rVV10 had errors of −22 to +28% (9 values) in AlN and its alloys."], "members": [{"member": "-3%", "r²SCAN+rVV10": 2.8, "r²SCAN": 2.7, "PBEsol": 3.24, "LDA": 3.27}, {"member": "-2%", "r²SCAN+rVV10": 3.58, "r²SCAN": 3.46, "PBEsol": 4.14, "LDA": 4.16}, {"member": "-1%", "r²SCAN+rVV10": 4.51, "r²SCAN": 4.37, "PBEsol": 5.22, "LDA": 5.25}, {"member": "0%", "r²SCAN+rVV10": 5.62, "r²SCAN": 5.45, "PBEsol": 6.57, "LDA": 6.59}, {"member": "1%", "r²SCAN+rVV10": 7.01, "r²SCAN": 6.79, "PBEsol": 8.28, "LDA": 8.32}, {"member": "2%", "r²SCAN+rVV10": 8.79, "r²SCAN": 8.48, "PBEsol": 10.57, "LDA": 10.65}, {"member": "3%", "r²SCAN+rVV10": 11.22, "r²SCAN": 10.76, "PBEsol": 13.85, "LDA": 14.11}], "agreement": {"margin": 0.05, "all methods": {"on_each_member's_sign": {"agree": 7, "disagree": 0}, "on_each_pair's_order": {"agree": 21, "disagree": 0}}, "r²SCAN against r²SCAN+rVV10": {"on_each_member's_sign": {"agree": 7, "disagree": 0}, "on_each_pair's_order": {"agree": 21, "disagree": 0}, "mean_difference": -0.217, "mean_absolute_difference_as_percent_of_the_mean_size": 3.5, "mean_absolute_difference_in_changes_between_members_as_percent_of_their_mean_size": 4.0}, "PBEsol against r²SCAN+rVV10": {"on_each_member's_sign": {"agree": 7, "disagree": 0}, "on_each_pair's_order": {"agree": 21, "disagree": 0}, "mean_difference": 1.19, "mean_absolute_difference_as_percent_of_the_mean_size": 19.2, "mean_absolute_difference_in_changes_between_members_as_percent_of_their_mean_size": 25.1}, "LDA against r²SCAN+rVV10": {"on_each_member's_sign": {"agree": 7, "disagree": 0}, "on_each_pair's_order": {"agree": 21, "disagree": 0}, "mean_difference": 1.26, "mean_absolute_difference_as_percent_of_the_mean_size": 20.3, "mean_absolute_difference_in_changes_between_members_as_percent_of_their_mean_size": 27.2}}}, {"quantity": "the wurtzite phase's thickness coupling kt², in %", "methods_and_checks": ["DFT, for one domain at 0 K, from structures that the learned potential PET-MAD proposed. Each functional has its own relaxations. Against measurements, the coupling of stress-free cells in r²SCAN+rVV10 had errors of −4 to +94% (7 values) in AlN and its alloys."], "members": [{"member": "-3%", "r²SCAN+rVV10": 3.0, "r²SCAN": 2.7, "PBEsol": 3.4, "LDA": 3.7}, {"member": "-2%", "r²SCAN+rVV10": 4.4, "r²SCAN": 4.1, "PBEsol": 5.0, "LDA": 5.4}, {"member": "-1%", "r²SCAN+rVV10": 6.2, "r²SCAN": 5.8, "PBEsol": 7.1, "LDA": 7.6}, {"member": "0%", "r²SCAN+rVV10": 8.6, "r²SCAN": 8.1, "PBEsol": 9.8, "LDA": 10.5}, {"member": "1%", "r²SCAN+rVV10": 11.6, "r²SCAN": 10.9, "PBEsol": 13.3, "LDA": 14.1}, {"member": "2%", "r²SCAN+rVV10": 15.4, "r²SCAN": 14.5, "PBEsol": 17.8, "LDA": 18.8}, {"member": "3%", "r²SCAN+rVV10": 20.3, "r²SCAN": 19.2, "PBEsol": 23.8, "LDA": 25.3}], "agreement": {"margin": 0.15, "all methods": {"on_each_member's_sign": {"agree": 7, "disagree": 0}, "on_each_pair's_order": {"agree": 21, "disagree": 0}}, "r²SCAN against r²SCAN+rVV10": {"on_each_member's_sign": {"agree": 7, "disagree": 0}, "on_each_pair's_order": {"agree": 21, "disagree": 0}, "mean_difference": -0.6, "mean_absolute_difference_as_percent_of_the_mean_size": 6.0, "mean_absolute_difference_in_changes_between_members_as_percent_of_their_mean_size": 4.9}, "PBEsol against r²SCAN+rVV10": {"on_each_member's_sign": {"agree": 7, "disagree": 0}, "on_each_pair's_order": {"agree": 21, "disagree": 0}, "mean_difference": 1.53, "mean_absolute_difference_as_percent_of_the_mean_size": 15.4, "mean_absolute_difference_in_changes_between_members_as_percent_of_their_mean_size": 17.3}, "LDA against r²SCAN+rVV10": {"on_each_member's_sign": {"agree": 7, "disagree": 0}, "on_each_pair's_order": {"agree": 21, "disagree": 0}, "mean_difference": 2.27, "mean_absolute_difference_as_percent_of_the_mean_size": 22.9, "mean_absolute_difference_in_changes_between_members_as_percent_of_their_mean_size": 23.7}}}, {"quantity": "the wurtzite phase's C33, in GPa", "methods_and_checks": ["DFT, for one domain at 0 K, from structures that the learned potential PET-MAD proposed. Each functional has its own relaxations. Against measurements, the stiffness of stress-free cells in r²SCAN+rVV10 had errors of −16 to +14% (19 values) in AlN and its alloys."], "members": [{"member": "-3%", "r²SCAN+rVV10": 372.0, "r²SCAN": 371.0, "PBEsol": 346.0, "LDA": 362.0}, {"member": "-2%", "r²SCAN+rVV10": 347.0, "r²SCAN": 346.0, "PBEsol": 321.0, "LDA": 335.0}, {"member": "-1%", "r²SCAN+rVV10": 322.0, "r²SCAN": 322.0, "PBEsol": 296.0, "LDA": 309.0}, {"member": "0%", "r²SCAN+rVV10": 298.0, "r²SCAN": 298.0, "PBEsol": 272.0, "LDA": 283.0}, {"member": "1%", "r²SCAN+rVV10": 273.0, "r²SCAN": 274.0, "PBEsol": 247.0, "LDA": 256.0}, {"member": "2%", "r²SCAN+rVV10": 248.0, "r²SCAN": 249.0, "PBEsol": 221.0, "LDA": 229.0}, {"member": "3%", "r²SCAN+rVV10": 220.0, "r²SCAN": 223.0, "PBEsol": 193.0, "LDA": 198.0}], "agreement": {"margin": 1.5, "all methods": {"on_each_member's_sign": {"agree": 7, "disagree": 0}, "on_each_pair's_order": {"agree": 21, "disagree": 0}}, "r²SCAN against r²SCAN+rVV10": {"on_each_member's_sign": {"agree": 7, "disagree": 0}, "on_each_pair's_order": {"agree": 21, "disagree": 0}, "mean_difference": 0.429, "mean_absolute_difference_as_percent_of_the_mean_size": 0.3, "mean_absolute_difference_in_changes_between_members_as_percent_of_their_mean_size": 2.4}, "PBEsol against r²SCAN+rVV10": {"on_each_member's_sign": {"agree": 7, "disagree": 0}, "on_each_pair's_order": {"agree": 21, "disagree": 0}, "mean_difference": -26.3, "mean_absolute_difference_as_percent_of_the_mean_size": 8.8, "mean_absolute_difference_in_changes_between_members_as_percent_of_their_mean_size": 0.7}, "LDA against r²SCAN+rVV10": {"on_each_member's_sign": {"agree": 7, "disagree": 0}, "on_each_pair's_order": {"agree": 21, "disagree": 0}, "mean_difference": -15.4, "mean_absolute_difference_as_percent_of_the_mean_size": 5.2, "mean_absolute_difference_in_changes_between_members_as_percent_of_their_mean_size": 7.7}}}]}